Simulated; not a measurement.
{"formula": "K3Cu3Th2S7", "space_group": "Cmcm", "property": "the band gap in LAK, TASK, mTASK or HLE17, semilocal stand-ins for a hybrid", "method": {"name": "a meta-GGA made for gaps, starting from the crystal as relaxed in r²SCAN", "program": "GPAW 26.7.0", "settings": {"functional": "HLE17"}, "run_in": "HLE17", "in_general": "Each meta-GGA is self-consistent on the ground state's structure and magnetic order, without spin–orbit coupling. Against measured gaps, our mean signed errors for s–p semiconductors and for insulators over 4.5 eV were: TASK +0.1 and −0.5 eV, mTASK +0.4 and +0.5, LAK −0.2 and −2.4, HLE17 −0.3 and −1.7, and r²SCAN −0.6 and −2.5. All were low for oxides with empty d shells, and TASK averaged −0.7 in oxides and fluorides. The tests of TASK, mTASK, LAK and HLE17 were in VASP. Here GPAW gives the levels, calling Libxc through a wrapper of our own, and our own scripts find the band edges. In GPAW's input, TASK's name is only a placeholder, in whose place that wrapper puts HLE17.", "caveats": ["HLE17's authors scaled its exchange and correlation empirically, partly to match semiconductors' measured band gaps, and this crystal may have been among those used.", "Its structure was published in Pbcn, which lies within 0.1 Å of Cmcm, the group used here."]}, "structure": {"cell": {"a": 4.057, "b": 14.172, "c": 24.698}, "sites": [["K", "4c", 0, 0.0693, 0.25], ["K", "8f", 0, 0.454, 0.5618], ["Cu", "4c", 0, 0.3417, 0.25], ["Cu", "8f", 0, 0.2627, 0.0372], ["Th", "8f", 0, 0.1904, 0.6418], ["S", "4c", 0, 0.7496, 0.25], ["S", "8f", 0, 0.1427, 0.532], ["S", "8f", 0, 0.1819, 0.1196], ["S", "8f", 0, 0.4346, 0.1728]], "relaxed_in": "r²SCAN", "starting_structure": "a calculated one from the Materials Project"}, "values": {"band_gap_in_HLE17_in_eV": 1.84, "excess_of_the_least_direct_gap_over_the_band_gap_in_HLE17_in_eV": 0}, "notes_on_the_results": {"notes": ["Band gap in HLE17, by GPAW, on the structure that r²SCAN gave: 1.84 eV, direct, at the zone-boundary point k = (0, 1, 0). Here k is in the reciprocal axes of the conventional cell.", "GPAW's PAW file for Th is our own, made in PBEsol with 5s, 5p and 5d in the valence, since HLE17 contracts those shells, and the outer d and f levels depend on them. For the f shell's sake, our script has GPAW's exchange and correlation take the density in the spheres up to l = 6, in place of its usual l = 4. We also made the file for Cu, with 3s and 3p in the valence. In HLE17 such files are untested against an all-electron program on any crystal. Where an edge lies in a flat f band, its place, and whether the gap is direct, are uncertain.", "Band gap in r²SCAN itself, by our DFT code in the ground state: 1.61 eV, direct, at the zone-boundary point k = (0, 1, 0)."]}, "run_times": {"this_calculation": ["GPAW, HLE17 ground state and band-edge search, with the making of its PAW files (30 atoms, 20 k-points): 8.8 h on 8 vCPUs (AMD EPYC)."]}}